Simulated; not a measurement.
{"formula": "ThRhH6", "space_group": "R-3m", "property": "electric field gradients and quadrupole couplings", "method": {"name": "r²SCAN", "program": "dft", "known_error": "In our tests on 74 crystals, 83 quadrupole couplings of various elements lay typically 10% from the measured ones, and within 25% four times in five, though small ones can be far off."}, "notes": ["The gradients are for atoms at rest. Vzz is the tensor's principal value of largest size. A coupling is the size of eQVzz/h, for the isotope's tabulated quadrupole moment Q (Stone, IAEA, INDC(NDS)-0833, 2021).", "Spin–orbit coupling is left out, which can move the gradients at and beside Th. In our tests it moved some heavy elements' by next to nothing, and Bi's in Bi₂Se₃ by over half.", "We haven't compared a gradient at Th with measurement, so the known error doesn't cover it.", "Our tests had no ²H."], "caution": "Some of these results are doubtful; see the notes after them.", "structure": {"cell": {"a": 4.497, "c": 11.879}, "sites": [["Th", "3a", 0, 0, 0], ["Rh", "3b", 0, 0, 0.5], ["H", "18h", 0.1549, 0.8451, 0.2447]], "relaxed_in": "r²SCAN", "starting_structure": "a calculated one from the Alexandria database"}, "values": {"sites": {"Th": {"Vzz_1e21_V_per_m2": 23.7, "asymmetry": 0.0, "isotope": "229Th", "quadrupole_coupling_size_MHz": 1781, "highest_NQR_line_MHz": 534}, "Rh": {"Vzz_1e21_V_per_m2": -1.52, "asymmetry": 0.0}, "H": {"Vzz_1e21_V_per_m2": 0.75, "asymmetry": 0.62, "Vzz_axis": "towards a neighbouring Rh", "isotope": "2H", "quadrupole_coupling_size_MHz": 0.052, "highest_NQR_line_MHz": 0.047}}}, "ground_state": {"method": "r²SCAN", "program": "dft", "energy_above_hull_meV_per_atom": 0, "magnetic_order": "none"}, "notes_on_the_results": {"notes": ["At Th and Rh, a coarser mesh of k-points may change the gradient by up to a quarter, or by 0.04 × 10²¹ V/m² where it is small."]}, "run_times": {"this_property": ["r²SCAN single point with electric field gradients (8 atoms, 18×18×18 k-mesh): 32 s on 16 vCPUs (Intel Xeon).", "r²SCAN single point with electric field gradients (8 atoms, 14×14×14 k-mesh): 19 s on 4 vCPUs (Intel Xeon).", "Together these used 9.8 vCPU-minutes."]}}